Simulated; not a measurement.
{"formula": "Ta2WSe6", "space_group": "C2/m", "property": "band gap", "method": {"name": "HSE06, without phonons or spin–orbit coupling, but for the values that name the coupling", "program": "dft", "known_error": "In our tests HSE06 closed several narrow gaps, of up to 0.3 eV, and an optical one of 0.75 eV. A zero can also be false where the real crystal has a lower symmetry."}, "notes": ["The calculation keeps the crystal's symmetry, so it could miss a gap that needs orbitals or charges to order, or atoms to pair."], "structure": {"cell": {"a": 16.442, "b": 3.444, "c": 7.513, "beta": 111.42}, "sites": [["Ta", "4i", 0.3527, 0, 0.7094], ["W", "2a", 0, 0, 0], ["Se", "4i", 0.1679, 0, 0.0628], ["Se", "4i", 0.1738, 0, 0.5669], ["Se", "4i", 0.4907, 0, 0.2499]], "relaxed_in": "r²SCAN+rVV10", "starting_structure": "a calculated one from the Alexandria database"}, "values": {"band_gap_eV": 0.0, "band_gap_with_spin_orbit_eV": 0.0}, "ground_state": {"method": "r²SCAN+rVV10", "program": "dft", "energy_above_hull_meV_per_atom": 61, "band_gap_eV": 0.0, "band_gap_with_spin_orbit_eV": 0.0, "magnetic_order": "none"}, "notes_on_the_results": {"notes": ["The valence and conduction bands overlap, by at least 0.49 eV.", "When HSE06 is made self-consistent with spin–orbit coupling, any gap is still under 0.05 eV."]}, "run_times": {"this_property": ["HSE06 single point with band energies (9 atoms, 80 k-points, bands at 10 k-points): 30 s on 16 vCPUs (AMD EPYC).", "HSE06 single point (9 atoms, 80 k-points): 22 s on 16 vCPUs (AMD EPYC).", "HSE06+SOC single point with band energies (9 atoms, 80 k-points, bands at 2 k-points): 4.0 min on 32 vCPUs (AMD EPYC).", "Together these used 2.4 vCPU-hours."]}}